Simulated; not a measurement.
{"material": "amorphous Ti₀.₇Hf₀.₃O₁.₄₅N₀.₃₆ on InGaSb₂", "family": "amorphous insulators on silicon, germanium and other cubic channels", "design": {"channel": "InGaSb2", "host": "Ti", "guest": "Hf", "share": 0.3, "nitrogen": 0.2}, "what": "one cell of amorphous Ti₀.₇Hf₀.₃O₁.₄₅N₀.₃₆", "formula": "Hf11Ti26N14O53", "method": "Quenched from the melt with the learned potential PET-MAD, which also gave the vibrations, and relaxed with its cell in r²SCAN (our DFT code). The gap with vibrations is from one snapshot, so its difference from the gap at rest is noisy. A gap is at Γ. It passes over one filled level for every 20 anions, and up to as many empty ones that are spread over fewer than ten atoms. Our DFT code is version 0.2.0, and VASP is version 6.6.1, in our patched build r10. PET-MAD gives forces in two ways, as the gradient of its energy and by a quicker direct prediction, which needn't agree with it. This cell was quenched with the gradient, and the glasses in the method's own check against measurements with the direct forces. The optical permittivity is from r²SCAN in VASP.", "check_against_measurements": {"summary": "This method failed its check, against internal photoemission from one group on 12 channels and photoemission from seven groups on silicon. Between channels, a change in the insulator's conduction edge over the channel's valence edge was 0.68 eV off (root mean square), where 0.5 was allowed and predicting no change gives 0.70. A change of insulator was 0.69 eV off for electrons, against 0.64, and 0.87 for holes, against 0.92. Without silica, both were about twice as far off as predicting no change. Against internal photoemission, the conduction edges of insulators other than silica lay 0.5 eV too low on silicon, on average, and 0.5 eV too high on germanium. Barriers for holes were 0.7 eV too high on average, and Al₂O₃'s and HfO₂'s on silicon 0.9 to 2.3 eV too high. Nine of the alloy channels weren't compared, SiGe among them. The channel's gap, which the barrier for electrons subtracts, is unchecked, as are the density, the permittivity and the bonds.", "properties": {}}, "caveats": ["By our own rule, a cell is partly crystallised if its cations' strongest Bragg peak is over half a perfect crystal's. Glassy ones have 0.15 to 0.4 of it, and some lie between.", "The hybrid's gaps of these glasses can miss those of real films by about 2 eV either way. Silica's is 9.9 eV against a measured 8.9 (Afanas'ev and Stesmans, 2000)."], "quench_ps": 13.8, "partly_crystallised": false, "density_g_cm3": 5.539, "optical_permittivity_zz": 5.985, "gap_ev": {"r2scan": 2.543, "hse06": 3.523, "dielectric_dependent_pbe0": 3.59, "dielectric_dependent_pbe0_with_vibrations": 3.37}, "cations": {"Hf": {"anions_around": 6.636, "median_bond_angstrom": 2.134}, "Ti": {"anions_around": 5.538, "median_bond_angstrom": 1.961}}, "largest_force_left_ev_angstrom": 0.038, "structure_from_learned_potential": {"lattice_angstrom": [[10.863, 0.0, 0.0], [0.0, 10.863, 0.0], [0.0, 0.0, 10.863]], "sites_fractional": [["N", 0.3731, 0.133, 0.2039], ["O", 0.1385, 0.2684, 0.694], ["Ti", 0.5085, 0.2289, 0.8978], ["O", 0.3536, 0.5075, 0.5216], ["Hf", 0.7885, 0.19, 0.9243], ["Ti", 0.7295, 0.6837, 0.4679], ["O", 0.2329, 0.271, 0.4438], ["O", 0.5279, 0.9506, 0.2268], ["Ti", 0.964, 0.0507, 0.1203], ["O", 0.8836, 0.6759, 0.0104], ["O", 0.7885, 0.5142, 0.4416], ["O", 0.8375, 0.3987, 0.6865], ["Ti", 0.0851, 0.3098, 0.5136], ["O", 0.5734, 0.614, 0.3926], ["O", 0.516, 0.3615, 0.4747], ["Ti", 0.3535, 0.6419, 0.8313], ["Hf", 0.3765, 0.623, 0.3749], ["N", 0.0698, 0.6369, 0.7261], ["Ti", 0.9655, 0.7229, 0.1989], ["O", 0.2947, 0.9846, 0.4801], ["Ti", 0.7142, 0.6092, 0.081], ["O", 0.0745, 0.023, 0.7798], ["Hf", 0.1375, 0.8562, 0.7442], ["Hf", 0.2871, 0.7733, 0.0822], ["O", 0.218, 0.7404, 0.8962], ["Ti", 0.5764, 0.129, 0.1845], ["O", 0.1014, 0.4501, 0.921], ["O", 0.7287, 0.0834, 0.2612], ["Ti", 0.9415, 0.5603, 0.6419], ["O", 0.4397, 0.8168, 0.3998], ["O", 0.3575, 0.9236, 0.9872], ["Ti", 0.8508, 0.853, 0.9533], ["O", 0.9869, 0.3238, 0.3615], ["Hf", 0.0485, 0.6403, 0.92], ["O", 0.6557, 0.2888, 0.8148], ["O", 0.7133, 0.8162, 0.3496], ["Ti", 0.8502, 0.2348, 0.2969], ["Hf", 0.3879, 0.2772, 0.346], ["O", 0.7937, 0.3792, 0.2344], ["O", 0.9666, 0.8422, 0.3405], ["O", 0.0848, 0.8649, 0.5742], ["Hf", 0.7689, 0.2392, 0.6126], ["Hf", 0.6955, 0.9579, 0.6594], ["N", 0.0715, 0.4767, 0.548], ["Ti", 0.5683, 0.7924, 0.2539], ["O", 0.9928, 0.824, 0.8725], ["N", 0.6009, 0.5149, 0.1652], ["Ti", 0.0518, 0.7502, 0.4555], ["N", 0.0398, 0.623, 0.3206], ["O", 0.9536, 0.2038, 0.5698], ["N", 0.2286, 0.6967, 0.4651], ["N", 0.8187, 0.1107, 0.7478], ["Ti", 0.4344, 0.9196, 0.81], ["Ti", 0.4466, 0.4888, 0.1053], ["O", 0.9828, 0.2327, 0.8911], ["O", 0.9034, 0.8834, 0.1334], ["N", 0.3159, 0.4954, 0.7504], ["O", 0.3657, 0.4589, 0.261], ["O", 0.829, 0.6183, 0.2235], ["Ti", 0.6658, 0.7093, 0.7761], ["O", 0.2674, 0.9094, 0.2117], ["O", 0.0033, 0.4525, 0.1474], ["O", 0.5892, 0.4969, 0.7024], ["Ti", 0.9971, 0.1543, 0.7395], ["Ti", 0.7248, 0.4598, 0.8105], ["N", 0.6149, 0.1599, 0.0222], ["O", 0.1118, 0.7093, 0.0953], ["O", 0.9525, 0.0771, 0.2924], ["O", 0.4471, 0.3708, 0.9815], ["O", 0.8202, 0.3973, 0.9549], ["Ti", 0.4548, 0.4182, 0.6364], ["N", 0.3012, 0.9609, 0.7187], ["Hf", 0.2501, 0.3279, 0.8218], ["Hf", 0.4313, 0.1005, 0.6131], ["O", 0.2963, 0.7282, 0.6827], ["Ti", 0.9761, 0.3645, 0.0142], ["N", 0.5055, 0.917, 0.6322], ["Ti", 0.8291, 0.9588, 0.3492], ["O", 0.6546, 0.5801, 0.9202], ["O", 0.9016, 0.2156, 0.1063], ["O", 0.8573, 0.0245, 0.978], ["Ti", 0.9355, 0.4915, 0.3081], ["O", 0.4913, 0.741, 0.8233], ["O", 0.7471, 0.267, 0.4287], ["Ti", 0.3729, 0.9841, 0.3248], ["O", 0.905, 0.69, 0.5332], ["O", 0.8041, 0.9825, 0.506], ["O", 0.6173, 0.1281, 0.6076], ["N", 0.4067, 0.2705, 0.7171], ["O", 0.4554, 0.1224, 0.4251], ["O", 0.6509, 0.7631, 0.108], ["N", 0.6792, 0.7534, 0.6096], ["Hf", 0.647, 0.4298, 0.346], ["O", 0.8185, 0.6058, 0.7688], ["O", 0.3624, 0.6049, 0.0032], ["Ti", 0.2107, 0.5782, 0.6052], ["O", 0.3074, 0.187, 0.9421], ["O", 0.5077, 0.07, 0.8188], ["N", 0.7246, 0.8586, 0.8319], ["Ti", 0.3551, 0.8475, 0.5615], ["O", 0.4157, 0.6987, 0.2015], ["O", 0.5581, 0.2848, 0.2487], ["Ti", 0.2888, 0.069, 0.0653], ["O", 0.1211, 0.0616, 0.0743]]}, "structure_after_r2scan": {"lattice_angstrom": [[10.711, -0.068, -0.047], [-0.068, 10.967, -0.155], [-0.047, -0.155, 10.854]], "sites_fractional": [["N", 0.373, 0.1303, 0.2017], ["O", 0.1379, 0.2725, 0.6963], ["Ti", 0.5064, 0.2267, 0.9006], ["O", 0.3523, 0.5087, 0.519], ["Hf", 0.7897, 0.1902, 0.9265], ["Ti", 0.7314, 0.6855, 0.4657], ["O", 0.2345, 0.2694, 0.449], ["O", 0.527, 0.9504, 0.2294], ["Ti", 0.9628, 0.0524, 0.1212], ["O", 0.8797, 0.6802, 0.0147], ["O", 0.7928, 0.5175, 0.4457], ["O", 0.8349, 0.3993, 0.6843], ["Ti", 0.0859, 0.3084, 0.5182], ["O", 0.5747, 0.6128, 0.3909], ["O", 0.5174, 0.3636, 0.4738], ["Ti", 0.3539, 0.6433, 0.8296], ["Hf", 0.3777, 0.6197, 0.3745], ["N", 0.0698, 0.6364, 0.7212], ["Ti", 0.9634, 0.725, 0.1985], ["O", 0.293, 0.9875, 0.4804], ["Ti", 0.7119, 0.6085, 0.0822], ["O", 0.0751, 0.0237, 0.7827], ["Hf", 0.1361, 0.8564, 0.7506], ["Hf", 0.2855, 0.7723, 0.0812], ["O", 0.2143, 0.7396, 0.8966], ["Ti", 0.575, 0.1273, 0.1847], ["O", 0.0988, 0.4569, 0.9213], ["O", 0.7303, 0.0826, 0.2602], ["Ti", 0.9366, 0.5601, 0.6348], ["O", 0.4384, 0.8157, 0.3999], ["O", 0.3587, 0.9215, 0.9873], ["Ti", 0.8467, 0.8548, 0.9571], ["O", 0.9892, 0.3237, 0.3639], ["Hf", 0.0406, 0.6416, 0.9149], ["O", 0.6566, 0.2902, 0.8204], ["O", 0.7142, 0.8162, 0.3488], ["Ti", 0.8522, 0.2352, 0.2967], ["Hf", 0.3879, 0.2767, 0.3462], ["O", 0.7981, 0.3805, 0.2371], ["O", 0.9711, 0.8463, 0.3411], ["O", 0.0985, 0.8652, 0.577], ["Hf", 0.7682, 0.237, 0.6103], ["Hf", 0.6963, 0.956, 0.6576], ["N", 0.0696, 0.477, 0.543], ["Ti", 0.5633, 0.7943, 0.2588], ["O", 0.9891, 0.8239, 0.8749], ["N", 0.5989, 0.5073, 0.1604], ["Ti", 0.0535, 0.7531, 0.4545], ["N", 0.043, 0.6287, 0.3177], ["O", 0.953, 0.2014, 0.5701], ["N", 0.2315, 0.6988, 0.4674], ["N", 0.8195, 0.1121, 0.7485], ["Ti", 0.4392, 0.9183, 0.8035], ["Ti", 0.4397, 0.4911, 0.1034], ["O", 0.9861, 0.2336, 0.8939], ["O", 0.8973, 0.8867, 0.1379], ["N", 0.3159, 0.4956, 0.747], ["O", 0.3641, 0.4541, 0.2593], ["O", 0.8301, 0.6137, 0.2238], ["Ti", 0.6687, 0.7066, 0.7755], ["O", 0.2646, 0.9056, 0.2136], ["O", 0.0171, 0.4459, 0.1559], ["O", 0.5908, 0.4952, 0.7028], ["Ti", 0.9991, 0.1533, 0.7402], ["Ti", 0.7261, 0.4575, 0.813], ["N", 0.6129, 0.1644, 0.0236], ["O", 0.1078, 0.7089, 0.0932], ["O", 0.9557, 0.0801, 0.2943], ["O", 0.4307, 0.373, 0.9749], ["O", 0.8241, 0.4017, 0.9588], ["Ti", 0.4526, 0.4191, 0.6346], ["N", 0.3004, 0.9595, 0.7189], ["Hf", 0.2563, 0.3319, 0.8248], ["Hf", 0.4296, 0.0988, 0.612], ["O", 0.2957, 0.7282, 0.6861], ["Ti", 0.9809, 0.3672, 0.0158], ["N", 0.5038, 0.9143, 0.6307], ["Ti", 0.8317, 0.9604, 0.3467], ["O", 0.6552, 0.58, 0.9183], ["O", 0.9031, 0.2159, 0.1077], ["O", 0.8546, 0.0251, 0.979], ["Ti", 0.9432, 0.4903, 0.3094], ["O", 0.4947, 0.741, 0.8216], ["O", 0.748, 0.2693, 0.4285], ["Ti", 0.3711, 0.9851, 0.3237], ["O", 0.9091, 0.696, 0.5337], ["O", 0.807, 0.9837, 0.5052], ["O", 0.6176, 0.1234, 0.6052], ["N", 0.4066, 0.2718, 0.7141], ["O", 0.4532, 0.1244, 0.4238], ["O", 0.6433, 0.7569, 0.1115], ["N", 0.682, 0.7518, 0.6096], ["Hf", 0.6492, 0.4299, 0.3448], ["O", 0.825, 0.6058, 0.7732], ["O", 0.3625, 0.6083, 0.999], ["Ti", 0.2097, 0.579, 0.605], ["O", 0.3105, 0.1816, 0.9373], ["O", 0.509, 0.0724, 0.8152], ["N", 0.7229, 0.8585, 0.8316], ["Ti", 0.338, 0.8473, 0.558], ["O", 0.4101, 0.6917, 0.2019], ["O", 0.5615, 0.2809, 0.2521], ["Ti", 0.2899, 0.0667, 0.0576], ["O", 0.1207, 0.0562, 0.0718]]}, "run_times": ["r²SCAN and HSE06 on the channel's crystal in our DFT code (8 atoms): 296 s on 16 vCPUs (Intel Xeon).", "melt and quench of the insulator on the channel with PET-MAD, 10 runs (268 atoms): 1,171 to 1,939 s each on 16 vCPUs (AMD EPYC).", "r²SCAN relaxation of the stack in our DFT code, 10 runs (268 atoms): 574 to 1,452 s each on 16 vCPUs (AMD EPYC, Intel Xeon).", "melt, quench and vibrations of the glass with PET-MAD, on its energy's gradient, 6 runs (104 atoms): 2,185 to 4,275 s each on 4 vCPUs (AMD EPYC, Intel Xeon).", "r²SCAN relaxation of the glass in our DFT code, 6 runs (104 atoms): 189 to 684 s each on 16 vCPUs (AMD EPYC).", "levels of the glass in our DFT code, once with HSE06 and twice with dielectric-dependent PBE0, 6 runs (104 atoms): 387 to 949 s each on 16 vCPUs (AMD EPYC, Intel Xeon)."]}